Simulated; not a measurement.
{"formula": "Pd4SnSe8", "space_group": "F-43m", "property": "plasma frequency and Fermi velocity", "method": {"name": "r²SCAN", "program": "The DFT code and BoltzTraP2 26.3.1", "known_error": "In our tests on 28 metals, its plasma frequencies missed the measured ones by 13% in the median and were mostly too high, most of all in the magnets Fe and FeSn, at 1.7 and 2.6 times the measured."}, "notes": ["BoltzTraP2 interpolated the bands from 72 irreducible k-points. The sums over the Fermi surface are at 300 K, without spin–orbit coupling. The plasma frequency is Drude's, unscreened. All electrons are taken to have one mean free path λ, which isn't calculated. Correlations that make electrons heavier are left out."], "values": {"plasma_frequency_eV": 2.7, "rms_fermi_velocity_1e5_m_per_s": 2.97, "resistivity_times_mean_free_path_1e-16_ohm_m2": 21.4}, "structure": {"cell": {"a": 10.765}, "sites": [["Pd", "16e", 0.3813, 0.3813, 0.3813], ["Sn", "4a", 0, 0, 0], ["Se", "16e", 0.1419, 0.1419, 0.1419], ["Se", "16e", 0.6148, 0.6148, 0.6148]], "relaxed_in": "r²SCAN", "starting_structure": "a calculated one from the Alexandria database"}, "ground_state": {"method": "r²SCAN", "program": "dft", "energy_above_hull_meV_per_atom": 102, "magnetic_order": "none"}, "notes_on_the_results": {"notes": ["On their own k-mesh, these sums have 0.76 states per eV and atom at the Fermi level."]}, "run_times": {"this_property": ["r²SCAN single point with band energies, 2 runs (13 atoms, 5×5×5 k-mesh): 30 s (bands at 16 k-points) and 44 s (bands at 35 k-points) on 4 vCPUs (Intel Xeon).", "r²SCAN single point with band energies, 3 runs (13 atoms, 5×5×5 k-mesh): from 12 s (bands at 72 k-points) to 40 s (bands at 320 k-points) on 16 vCPUs (Intel Xeon), summing to 84 s.", "BoltzTraP2, band interpolation and Boltzmann transport, 3 runs (13 atoms, 5 bands): from 2 s (16 irreducible k-points) to 3 s (35 irreducible k-points) on 4 vCPUs (AMD EPYC), summing to 7 s.", "Together these used 28 vCPU-minutes."]}}